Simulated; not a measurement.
{"formula": "CaNb2O4", "space_group": "Pbcm", "property": "surface energy and band edges", "of": {"face": "(1 0 2)", "termination": "2 Nb, with Ca at 0.09 Å beneath it as cut"}, "method": {"name": "r²SCAN on a slab", "program": "dft", "known_error": "In our r²SCAN tests on ten faces, ionisation energies were 0.8 eV too low on average and up to 1.7 (MgO and ZnO), and seven faces' affinities 0.4 eV off on average and up to 1.2; the surface energy is untested."}, "notes": ["The band edges are the crystal's own, and leave out the face's states in the gap.", "The slab is bare and stoichiometric. A learned potential (PET-OMat) chose its cut and starting positions, from which r²SCAN relaxed it, with its middle held. A reconstruction may have been missed.", "The remaining notes are on the crystal's structure and ground state.", "The gap in r²SCAN is typically 20 to 30% too narrow, by our tests."], "caution": "Some of these results are doubtful; see the notes after them.", "values": {"surface_energy_J_per_m2": 1.82, "ionisation_energy_eV": 3.92, "electron_affinity_eV": 2.39, "gap_at_face_eV": 0.18, "filled_surface_states_above_valence_top_eV": 0.2, "empty_surface_states_below_conduction_bottom_eV": 1.14, "tensile_surface_stress_averaged_over_directions_N_per_m": 0.4, "outer_atoms_move_out_from_slab_middle_A": {"Nb": -0.07}}, "structure": {"cell": {"a": 5.058, "b": 11.896, "c": 5.844}, "sites": [["Ca", "4d", 0.1914, 0.0038, 0.25], ["Nb", "4c", 0.3441, 0.25, 0], ["Nb", "4d", 0.1596, 0.7463, 0.25], ["O", "4d", 0.4859, 0.8565, 0.25], ["O", "4d", 0.494, 0.6401, 0.25], ["O", "8e", 0.0075, 0.1378, 0.5043]], "relaxed_in": "r²SCAN", "starting_structure": "a measured one from the Crystallography Open Database", "slab": {"atoms": 196, "thickness_A": 17.7, "surface_cell": {"a": 11.68, "b": 11.9, "gamma": 90.0}}}, "ground_state": {"method": "r²SCAN", "program": "dft", "energy_above_hull_meV_per_atom": 0, "magnetic_order": "none"}, "notes_on_the_results": {"notes": ["Relaxing moves Ca atoms by up to 1.3 Å, so the values are of a face that has rearranged, and may no longer end as it was cut.", "A calculation of the band edges in HSE06 failed.", "The cut breaks 11.5 Nb–Nb (2.91 to 2.94 Å), 11.5 Nb–O (2.12 to 2.16 Å) and 5.8 Ca–O (2.37 to 2.43 Å) bonds per nm², for the two new faces together."]}, "run_times": {"this_property": ["The learned potential PET-OMat, first guess at the structure, which DFT may not use (28 atoms): 9 s on 4 vCPUs (AMD EPYC).", "The learned potential PET-OMat, screening and relaxations of candidate slabs, 5 runs: from 10 s (at most 128 atoms) to 9.8 min (at most 128 atoms, 12 faces) on 16 vCPUs (AMD EPYC), summing to 22 min.", "r²SCAN relaxation in a fixed cell, 9 runs (cell with vacuum): from 50 s (28 atoms, 12 k-points, 4 steps) to 71 min (140 atoms, 4 k-points, 13 steps) on 16 vCPUs (AMD EPYC), summing to 3.9 h.", "r²SCAN single point, 13 runs: from 21 s (28 atoms, 120 k-points) to 14 min (196 atoms, 9 k-points, cell with vacuum) on 16 vCPUs, summing to 47 min.", "r²SCAN single point, 2 runs (28 atoms): 41 s (90 k-points) and 41 s (12 k-points, cell with vacuum) on 4 vCPUs (Intel Xeon).", "r²SCAN single point (140 atoms, 50 k-points, cell with vacuum): 9.8 min on 32 vCPUs (AMD EPYC).", "r²SCAN single point with band energies, 3 runs (cell with vacuum): from 2.5 min (56 atoms, 30 k-points, bands at 28 k-points) to 50 min (140 atoms, 15 k-points, bands at 18 k-points) on 16 vCPUs, summing to 95 min.", "r²SCAN single point with band energies, 2 runs (28 atoms, 24 k-points, bands at 1 k-point): 23 to 35 s each on 4 vCPUs.", "r²SCAN single point with band energies (140 atoms, 50 k-points, bands at 18 k-points, cell with vacuum): 11 min on 32 vCPUs (AMD EPYC).", "HSE06 single point with band energies (28 atoms, 24 k-points, bands at 3 k-points): 2.8 min on 16 vCPUs (AMD EPYC).", "HSE06 single point, 2 runs (cell with vacuum): 4.2 min (28 atoms, 12 k-points) and 96 min (84 atoms, 6 k-points) on 16 vCPUs.", "HSE06 single point, unfinished (84 atoms, 8 k-points, cell with vacuum): 5.0 h on 32 vCPUs (Intel Xeon).", "HSE06 single point, out of memory (140 atoms, 4 k-points, cell with vacuum): 55 s on 16 vCPUs (Intel Xeon).", "Together these used 305 vCPU-hours.", "These runs were for 4 cuts of its faces together."]}}